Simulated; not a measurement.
{"formula": "CaNiH3BP2O10", "space_group": "C2/c", "property": "effective masses", "method": {"name": "r²SCAN+U without spin–orbit coupling or phonons, as the bare bands' conductivity masses, averaged over each edge's carriers at 300 K", "program": "The DFT code and BoltzTraP2 26.3.1"}, "notes": ["A carrier's mass is the harmonic mean over directions.", "The distance to the next band is the least at one k-point, among the states within 0.1 eV of the edge.", "The moments are held in their order, which a real crystal may have lost at 300 K. Another order, even of nearly the same energy, can halve or double a heavy mass.", "Values are capped at 50 mₑ. A heavier mass is only rough, and the interpolation's noise can make it far too light.", "These masses can depend strongly on the U, and with the same U two codes differed by a quarter in one of our tests. Real carriers in such a crystal may hop as small polarons, which are left out.", "Coordinates of k are in the reciprocal axes of the conventional cell.", "The remaining notes are on the crystal's structure and ground state.", "In our tests on oxides of divalent Mn or Ni, the gap in r²SCAN with a U was mostly too narrow, by up to 1.8 eV.", "r²SCAN+U can choose the wrong magnetic order, or give one to a crystal that really has none."], "caution": "Some of these results are doubtful; see the notes after them.", "structure": {"cell": {"a": 10.275, "b": 8.308, "c": 9.156, "beta": 116.02}, "sites": [["Ca", "4e", 0, 0.1262, 0.25], ["Ni", "4c", 0.25, 0.25, 0], ["H", "4d", 0.25, 0.25, 0.5], ["H", "8f", 0.0149, 0.3253, 0.5828], ["B", "4e", 0, 0.5254, 0.25], ["P", "8f", 0.2168, 0.0664, 0.673], ["O", "8f", 0.0589, 0.3831, 0.8998], ["O", "8f", 0.1153, 0.4124, 0.2558], ["O", "8f", 0.1573, 0.1902, 0.5291], ["O", "8f", 0.1625, 0.1039, 0.7985], ["O", "8f", 0.1645, 0.1032, 0.1134]], "relaxed_in": "r²SCAN+U (U = 2.4 eV on Ni)", "starting_structure": "a measured one from the Crystallography Open Database"}, "values": {"electron_mass_mₑ": "over 50", "electron_masses_by_direction_mₑ": {"at 2° from c": "over 50", "along b": "over 50", "at 2° from the normal to the bc plane": "over 50"}, "electron_density_of_states_mass_mₑ": 28, "effective_density_of_conduction_states_at_300_K_per_cm3": 3.6e+21, "conduction_bottom_at": "zone-boundary point k = (0.5, 0.5, 0)", "distance_to_the_next_conduction_band_of_its_spin_eV": 0.01, "hole_mass_mₑ": 14, "hole_masses_by_direction_mₑ": {"at 4° from [101]": 9.3, "along b": 19, "at 3° from [10−1]": 20}, "hole_density_of_states_mass_mₑ": 13, "effective_density_of_valence_states_at_300_K_per_cm3": 1.2e+21, "valence_top_at": "near k = (0.03, 0.76, −0.08)", "distance_to_the_next_valence_band_of_its_spin_eV": 0.0}, "ground_state": {"method": "r²SCAN+U", "program": "dft", "energy_above_hull_meV_per_atom": 0, "magnetic_order": "antiferromagnetic"}, "notes_on_the_results": {"notes": ["Electrons, whose edge lies at the zone-boundary point k = (0.5, 0.5, 0): 89 mₑ at 2° from c, 110 along b and 230 at 2° from the normal to the bc plane, with a harmonic mean of 120. Their density-of-states mass, with all bands and valleys, is 27.6 mₑ. At the edge's own wavevector, the next band of its spin lies 0.05 eV higher. Among the states within 0.1 eV of the edge, that vertical distance falls to about 0.01 eV.", "HSE06 puts the valence top at zone-boundary point k = (1, 0, 0), so the holes' masses may differ from these."], "on_the_method": {"known_error": "We have no test on magnets or on bands as narrow as its electrons' and holes', whose masses depend strongly on the functional and the U, and whose real carriers often hop as small polarons."}}, "run_times": {"this_property": ["r²SCAN+U single point with band energies, 5 runs (36 atoms, 128 k-points, spin-polarised): from 34 s (bands at 1 k-point) to 2.1 min (bands at 320 k-points) on 16 vCPUs (AMD EPYC), summing to 7.5 min.", "BoltzTraP2, band interpolation and Boltzmann transport (36 atoms, 14 bands, 367 irreducible k-points): 8 s on 4 vCPUs (AMD EPYC).", "Together these used 2.0 vCPU-hours."]}}